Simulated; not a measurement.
{"formula": "AgPdSbO4", "space_group": "Imma", "property": "band gap", "method": {"name": "HSE06, without phonons or spin–orbit coupling, but for the values that name the coupling", "program": "dft", "known_error": "We have no test on such crystals, and in our tests on nine compounds of Pd, Pt or Ir without moments, none an oxide, fluoride or chloride, HSE06 missed the measured gap by 0.3 eV on average, either way."}, "notes": ["The change that spin–orbit coupling makes to the gap is from HSE06 made self-consistent with it."], "values": {"band_gap_eV": 1.6, "gap_type": "direct", "valence_top_at": "Γ", "conduction_bottom_at": "Γ", "least_direct_gap_eV": 1.6, "band_gap_with_spin_orbit_eV": 1.59, "least_direct_gap_with_spin_orbit_eV": 1.59}, "structure": {"cell": {"a": 5.742, "b": 6.08, "c": 10.88}, "sites": [["Ag", "4e", 0, 0.25, 0.6733], ["Pd", "4c", 0.25, 0.25, 0.25], ["Sb", "4a", 0, 0, 0], ["O", "8h", 0, 0.037, 0.1857], ["O", "8i", 0.2264, 0.25, 0.9849]], "relaxed_in": "r²SCAN", "starting_structure": "a calculated one from the Alexandria database"}, "ground_state": {"method": "r²SCAN", "program": "dft", "energy_above_hull_meV_per_atom": 100, "band_gap_eV": 0.43, "band_gap_with_spin_orbit_eV": 0.42, "magnetic_order": "none"}, "run_times": {"this_property": ["HSE06 single point with band energies (14 atoms, 75 k-points, bands at 2 k-points): 25 s on 16 vCPUs (AMD EPYC).", "HSE06 single point (14 atoms, 3×3×3 k-mesh): 12 s on 16 vCPUs (AMD EPYC).", "HSE06+SOC single point (14 atoms, 3×3×3 k-mesh): 58 s on 16 vCPUs (AMD EPYC).", "Together these used 25 vCPU-minutes."]}}